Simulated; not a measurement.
{"material": "amorphous Sr₀.₉Ta₀.₁O₁.₁₅ on 4H-SiC", "family": "amorphous insulators on GaN and silicon carbide", "design": {"channel": "4H-SiC", "host": "Sr", "guest": "Ta", "share": 0.1, "nitrogen": 0}, "what": "one cell of amorphous Sr₀.₉Ta₀.₁O₁.₁₅", "formula": "Sr41Ta4O51", "method": "Quenched from the melt with the learned potential PET-MAD, which also gave the vibrations, and relaxed with its cell in r²SCAN (our DFT code). The gap with vibrations is from one snapshot, so its difference from the gap at rest is noisy. A gap is at Γ. It passes over one filled level for every 20 anions, and up to as many empty ones that are spread over fewer than ten atoms. Our DFT code is version 0.2.0, and VASP is version 6.6.1, in our patched build r10. PET-MAD gives forces in two ways, as the gradient of its energy and by a quicker direct prediction, which needn't agree with it. This cell was quenched with the gradient, and the glasses in the method's own check against measurements with the direct forces. The optical permittivity is from r²SCAN in VASP.", "check_against_measurements": {"summary": "Barriers for holes were compared with 18 photoemission values from three groups, mostly of simple oxides on GaN. A change of insulator within one group's values was 0.63 eV off, against 1.03 eV for predicting no change, but among the metal oxides alone it was hardly better than predicting no change. Barriers for electrons failed the same check (1.6 eV off, no better than no change), and oxynitrides, the interface's own dipole and the other properties are unchecked.", "properties": {"barrier for holes": {"bar": "missed, with an error in a change of 0.63 eV, where 0.5 was allowed and predicting no change gives 1.03", "least_change_taken_as_resolved": "0.65 eV"}}, "failed": {"barrier for electrons": "an error in a change of 1.63 eV, against a bar of 0.50 and 1.60 for predicting no change"}}, "known_limit": "Against 12 measured cases on GaN and SiC, ten of this method's conduction edges were within about 0.8 eV, as often high as low. MgO's was about 3 eV too low, and that of an oxide of Al and Ti 1.5 eV too high. So a change in the barrier for electrons between insulators was no better than predicting none.", "caveats": ["By our own rule, a cell is partly crystallised if its cations' strongest Bragg peak is over half a perfect crystal's. Glassy ones have 0.15 to 0.4 of it, and some lie between.", "The hybrid's gaps of these glasses can miss those of real films by about 2 eV either way. Silica's is 9.9 eV against a measured 8.9 (Afanas'ev and Stesmans, 2000), and MgO's barriers on GaN are 2.3 eV for holes and 0.1 for electrons, against a measured 1.2 and 2.8 (Supardan and colleagues, 2019)."], "quench_ps": 13.8, "partly_crystallised": false, "density_g_cm3": 4.524, "optical_permittivity_zz": 3.249, "gap_ev": {"r2scan": 2.625, "hse06": 3.539, "dielectric_dependent_pbe0": 4.742, "dielectric_dependent_pbe0_with_vibrations": 4.577}, "cations": {"Sr": {"anions_around": 4.927, "median_bond_angstrom": 2.476}, "Ta": {"anions_around": 4.75, "median_bond_angstrom": 1.912}}, "largest_force_left_ev_angstrom": 0.046, "structure_from_learned_potential": {"lattice_angstrom": [[12.413, 0.0, 0.0], [0.0, 12.413, 0.0], [0.0, 0.0, 12.413]], "sites_fractional": [["Sr", 0.0258, 0.3897, 0.1737], ["O", 0.6844, 0.1348, 0.4979], ["Sr", 0.9731, 0.9069, 0.3789], ["O", 0.2318, 0.4183, 0.1683], ["O", 0.6466, 0.9126, 0.0238], ["O", 0.1624, 0.251, 0.0343], ["Sr", 0.3417, 0.0778, 0.3572], ["Sr", 0.0941, 0.1593, 0.408], ["Sr", 0.1913, 0.4654, 0.959], ["Sr", 0.9755, 0.1011, 0.1299], ["Sr", 0.8299, 0.1318, 0.6204], ["Sr", 0.9541, 0.975, 0.8842], ["Sr", 0.0859, 0.3988, 0.6063], ["O", 0.4151, 0.2933, 0.114], ["O", 0.061, 0.9463, 0.0469], ["Ta", 0.5724, 0.713, 0.6966], ["Sr", 0.5428, 0.2608, 0.2748], ["Ta", 0.9466, 0.6717, 0.1878], ["Sr", 0.6568, 0.7243, 0.986], ["O", 0.8654, 0.1316, 0.9631], ["O", 0.1691, 0.3663, 0.7842], ["O", 0.9583, 0.5412, 0.6399], ["O", 0.3966, 0.4705, 0.917], ["O", 0.07, 0.7492, 0.2368], ["Sr", 0.6056, 0.4489, 0.8036], ["O", 0.2127, 0.8503, 0.6458], ["Sr", 0.8154, 0.18, 0.3468], ["Sr", 0.4907, 0.7259, 0.2444], ["O", 0.6261, 0.8383, 0.3132], ["Sr", 0.1022, 0.7604, 0.965], ["O", 0.7975, 0.4743, 0.7822], ["O", 0.9909, 0.7939, 0.8084], ["Sr", 0.9695, 0.6153, 0.4581], ["O", 0.3573, 0.0896, 0.8262], ["O", 0.2047, 0.2623, 0.5342], ["Sr", 0.756, 0.8853, 0.1843], ["Ta", 0.2714, 0.2561, 0.1456], ["O", 0.4758, 0.7945, 0.7745], ["O", 0.1548, 0.5303, 0.452], ["Sr", 0.3703, 0.7113, 0.9253], ["Sr", 0.4904, 0.481, 0.0761], ["O", 0.0901, 0.089, 0.7954], ["Sr", 0.5878, 0.9776, 0.4362], ["O", 0.4066, 0.9798, 0.5143], ["Sr", 0.543, 0.2396, 0.5837], ["O", 0.4965, 0.6692, 0.0636], ["O", 0.5152, 0.0747, 0.2773], ["Sr", 0.0127, 0.2562, 0.8815], ["O", 0.8293, 0.6935, 0.0873], ["O", 0.276, 0.8513, 0.0029], ["Sr", 0.4356, 0.2478, 0.9055], ["O", 0.4751, 0.3415, 0.4368], ["O", 0.6785, 0.4797, 0.0098], ["O", 0.9868, 0.237, 0.272], ["O", 0.7175, 0.311, 0.2272], ["O", 0.9057, 0.3238, 0.617], ["O", 0.4533, 0.3256, 0.7316], ["Sr", 0.2201, 0.0344, 0.9539], ["O", 0.2079, 0.6264, 0.8502], ["O", 0.7796, 0.5462, 0.5178], ["O", 0.5951, 0.1743, 0.9766], ["O", 0.972, 0.7893, 0.5444], ["Sr", 0.2684, 0.8412, 0.4627], ["O", 0.6826, 0.6835, 0.7918], ["Sr", 0.7017, 0.04, 0.893], ["Sr", 0.7158, 0.7093, 0.4127], ["Sr", 0.2034, 0.8893, 0.1832], ["O", 0.1699, 0.9762, 0.3615], ["Sr", 0.5005, 0.0364, 0.0905], ["Sr", 0.7516, 0.2821, 0.036], ["O", 0.8628, 0.0178, 0.2572], ["Sr", 0.8687, 0.5406, 0.9466], ["O", 0.5094, 0.5806, 0.6615], ["Sr", 0.2884, 0.381, 0.4146], ["Sr", 0.7362, 0.4978, 0.2083], ["Sr", 0.1063, 0.6924, 0.6941], ["O", 0.6012, 0.5771, 0.3169], ["Sr", 0.3697, 0.9419, 0.7023], ["O", 0.6367, 0.7844, 0.5825], ["Ta", 0.824, 0.451, 0.6364], ["O", 0.9321, 0.3772, 0.0082], ["O", 0.0379, 0.6015, 0.0752], ["O", 0.6797, 0.3818, 0.626], ["O", 0.3097, 0.7492, 0.2959], ["Sr", 0.8381, 0.7904, 0.6882], ["O", 0.252, 0.2371, 0.2945], ["O", 0.819, 0.9762, 0.7403], ["O", 0.8657, 0.7499, 0.2999], ["Sr", 0.3369, 0.4781, 0.7404], ["Sr", 0.1988, 0.602, 0.2688], ["Sr", 0.5842, 0.4894, 0.4887], ["O", 0.9308, 0.5421, 0.2641], ["Sr", 0.2417, 0.1994, 0.7129], ["O", 0.3003, 0.0997, 0.1291], ["O", 0.9604, 0.0632, 0.5056], ["Sr", 0.0509, 0.9558, 0.6445]]}, "structure_after_r2scan": {"lattice_angstrom": [[12.543, -0.174, -0.099], [-0.174, 12.414, -0.148], [-0.099, -0.148, 12.103]], "sites_fractional": [["Sr", 0.0269, 0.3975, 0.1769], ["O", 0.6866, 0.1255, 0.5039], ["Sr", 0.9741, 0.9069, 0.3818], ["O", 0.2294, 0.4331, 0.1879], ["O", 0.6459, 0.9079, 0.0205], ["O", 0.1465, 0.2749, 0.0375], ["Sr", 0.3438, 0.1168, 0.398], ["Sr", 0.0852, 0.1626, 0.4122], ["Sr", 0.1936, 0.4797, 0.9555], ["Sr", 0.9725, 0.1101, 0.1373], ["Sr", 0.8328, 0.1199, 0.6271], ["Sr", 0.9486, 0.9806, 0.8894], ["Sr", 0.0886, 0.3988, 0.5998], ["O", 0.4067, 0.3306, 0.1178], ["O", 0.0666, 0.9581, 0.0539], ["Ta", 0.5789, 0.692, 0.6893], ["Sr", 0.5335, 0.2314, 0.2335], ["Ta", 0.9461, 0.6786, 0.1818], ["Sr", 0.6575, 0.7241, 0.9758], ["O", 0.8601, 0.1356, 0.9673], ["O", 0.1728, 0.3687, 0.7807], ["O", 0.9536, 0.5316, 0.6424], ["O", 0.3871, 0.5006, 0.9154], ["O", 0.0676, 0.7635, 0.2313], ["Sr", 0.621, 0.4391, 0.796], ["O", 0.2269, 0.85, 0.6526], ["Sr", 0.8119, 0.1955, 0.3598], ["Sr", 0.4864, 0.7257, 0.2505], ["O", 0.6301, 0.8343, 0.3135], ["Sr", 0.1022, 0.771, 0.9713], ["O", 0.8153, 0.4214, 0.7778], ["O", 0.0003, 0.8084, 0.8047], ["Sr", 0.9656, 0.6095, 0.4592], ["O", 0.3551, 0.0887, 0.8245], ["O", 0.2144, 0.2647, 0.5298], ["Sr", 0.7571, 0.8877, 0.1854], ["Ta", 0.2652, 0.2751, 0.1395], ["O", 0.4918, 0.7731, 0.7785], ["O", 0.1528, 0.5312, 0.4594], ["Sr", 0.3684, 0.7127, 0.9259], ["Sr", 0.4966, 0.4965, 0.0744], ["O", 0.082, 0.0959, 0.798], ["Sr", 0.5821, 0.9768, 0.4322], ["O", 0.4202, 0.0081, 0.5416], ["Sr", 0.5398, 0.2194, 0.5866], ["O", 0.5003, 0.6847, 0.0637], ["O", 0.4794, 0.0497, 0.2771], ["Sr", 0.0054, 0.2654, 0.8845], ["O", 0.8365, 0.7026, 0.0729], ["O", 0.2978, 0.8721, 0.0158], ["Sr", 0.4361, 0.2363, 0.9264], ["O", 0.4633, 0.3037, 0.4216], ["O", 0.6794, 0.4778, 0.0032], ["O", 0.9786, 0.249, 0.2792], ["O", 0.7079, 0.3119, 0.2366], ["O", 0.9043, 0.315, 0.5697], ["O", 0.4687, 0.3173, 0.7471], ["Sr", 0.2155, 0.0378, 0.9497], ["O", 0.1959, 0.6432, 0.8587], ["O", 0.7804, 0.5313, 0.5045], ["O", 0.5851, 0.1631, 0.0131], ["O", 0.9723, 0.7851, 0.5467], ["Sr", 0.286, 0.8623, 0.469], ["O", 0.6908, 0.6524, 0.7812], ["Sr", 0.6926, 0.0425, 0.9018], ["Sr", 0.715, 0.702, 0.4091], ["Sr", 0.209, 0.902, 0.196], ["O", 0.1773, 0.9889, 0.3776], ["Sr", 0.4751, 0.9927, 0.0839], ["Sr", 0.7503, 0.2824, 0.0403], ["O", 0.8631, 0.0258, 0.2659], ["Sr", 0.8676, 0.536, 0.9344], ["O", 0.5108, 0.5644, 0.6378], ["Sr", 0.287, 0.3865, 0.3986], ["Sr", 0.7402, 0.4941, 0.2069], ["Sr", 0.1109, 0.693, 0.6915], ["O", 0.5957, 0.5712, 0.3041], ["Sr", 0.3895, 0.9351, 0.7196], ["O", 0.6401, 0.7741, 0.5813], ["Ta", 0.8267, 0.4321, 0.6211], ["O", 0.9202, 0.3809, 0.0162], ["O", 0.0382, 0.6058, 0.0722], ["O", 0.6802, 0.3691, 0.6129], ["O", 0.3075, 0.7576, 0.3032], ["Sr", 0.8397, 0.7903, 0.6897], ["O", 0.2354, 0.231, 0.2817], ["O", 0.8059, 0.9701, 0.7514], ["O", 0.8637, 0.7522, 0.2965], ["Sr", 0.3512, 0.4609, 0.7326], ["Sr", 0.1898, 0.6131, 0.2769], ["Sr", 0.5889, 0.4564, 0.4626], ["O", 0.9304, 0.5495, 0.2608], ["Sr", 0.2373, 0.1952, 0.7137], ["O", 0.318, 0.139, 0.0854], ["O", 0.9674, 0.0546, 0.5193], ["Sr", 0.0632, 0.9489, 0.6498]]}, "run_times": ["r²SCAN and HSE06 on the channel's crystal in our DFT code (8 atoms): 8 s on 16 vCPUs (Intel Xeon).", "melt and quench of the insulator on the channel with PET-MAD, 10 runs (272 atoms): 841 to 1,869 s each on 16 vCPUs (AMD EPYC, Intel Xeon).", "r²SCAN relaxation of the stack in our DFT code, 10 runs (368 atoms): 264 to 881 s each on 16 vCPUs (Intel Xeon).", "melt, quench and vibrations of the glass with PET-MAD, on its energy's gradient, 6 runs (96 atoms): 2,434 to 3,887 s each on 4 vCPUs (AMD EPYC).", "r²SCAN relaxation of the glass in our DFT code, 6 runs (96 atoms): 154 to 487 s each on 16 vCPUs (AMD EPYC, Intel Xeon).", "levels of the glass in our DFT code, once with HSE06 and twice with dielectric-dependent PBE0, 6 runs (96 atoms): 312 to 666 s each on 16 vCPUs (AMD EPYC, Intel Xeon)."]}